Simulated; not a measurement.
{"formula": "SrSn2Cl6·5H2O", "space_group": "C2/c", "property": "point defect", "of": {"defect": "F on O's site", "site": ["O", "4e", 0, 0.218, 0.25]}, "method": {"name": "DD-RSH-CAM supercell at one k-point, with the atoms held where r²SCAN+rVV10 left them after a search in PBEsol, and corrected for its size", "program": "VASP 6.6.1, with our DFT code for the band gap and the permittivities, and pydefect 0.10.1 for the correction", "known_error": "Seventeen donors' levels were 0.19 eV from measured ones on average, but the six deeper than 0.1 eV were 0.4 off and the worst 1.7."}, "notes": ["Charges from +1 to −1 were calculated, in a supercell of 96 atoms whose images lie 10.6 Å apart. There, at one mean-value k-point, away from Γ, VASP relaxed 13 defect structures with PBEsol, and then, with r²SCAN+rVV10, the best at each charge that the defect held. A relaxation stops, often at its first step in the second functional, once it is predicted to gain under 4 meV more in the first or 8 meV in the second, and that gain is counted. One that runs out of steps may have up to 50 meV left. The size correction (after Kumagai and Oba) uses a static permittivity of 9.8 to 15.2 by axis. Of three sites it is on the one that is lowest at a charge of +1, by 0.09 and 0.19 eV in PBEsol. Its other charges were started only there, and on another site its levels may differ.", "VASP then ran DD-RSH-CAM on four of the defect's structures and on the perfect cell, with the atoms held. Those are the states that were stable in r²SCAN or might become so, and the hybrid hasn't tested any other charge. The valence-band top is the perfect cell's highest level, moved by r²SCAN's step from its k-point to the true top, and the gap of 6.2 eV is DD-RSH-CAM's by our DFT code. These values leave out spin–orbit coupling, which narrows the ground state's gap by 0.09 eV. DD-RSH-CAM's share of exact exchange falls from 100% at short range to 31% at long range, which is the inverse of the crystal's electronic permittivity, and is half way between at 0.4 Å.", "Only the nearest neighbours are listed, so longer bonds may be left out.", "In our tests on nine oxides of Zn, Cd or main-group metals, DD-RSH-CAM's gap was always wider than the measured one, by 0.7 eV on average. So this gap may be too wide, and levels may lie nearer one edge or both than is given.", "The remaining notes are on the crystal's structure and ground state.", "The gap in r²SCAN+rVV10 is typically 20 to 30% too narrow, by our tests."], "caution": "Some of these results are doubtful; see the notes after them.", "values": {"host_band_gap_eV": 6.15, "stable_charges": [1, -1], "transition_levels": [{"charges": "+1/-1", "above_valence_band_eV": 3.12, "below_conduction_band_eV": 3.04}]}, "structure": {"cell": {"a": 14.737, "b": 11.898, "c": 8.95, "beta": 115.77}, "sites": [["Sr", "4e", 0, 0.0076, 0.25], ["Sn", "8f", 0.1331, 0.3954, 0.9806], ["O", "4e", 0, 0.218, 0.25], ["O", "8f", 0.0757, 0.0911, 0.5627], ["O", "8f", 0.1822, 0.0737, 0.3152], ["H", "8f", 0.0573, 0.2673, 0.2741], ["H", "8f", 0.0567, 0.1702, 0.5439], ["H", "8f", 0.1489, 0.0936, 0.6241], ["H", "8f", 0.1861, 0.117, 0.2259], ["H", "8f", 0.2226, 0.1152, 0.4157], ["Cl", "8f", 0.0576, 0.3668, 0.5935], ["Cl", "8f", 0.1416, 0.1739, 0.9634], ["Cl", "8f", 0.1909, 0.3592, 0.3004]], "relaxed_in": "r²SCAN+rVV10", "starting_structure": "a calculated one from the Materials Project"}, "ground_state": {"method": "r²SCAN+rVV10", "program": "our DFT code", "energy_above_hull_meV_per_atom": 2, "magnetic_order": "none"}, "notes_on_the_results": {"notes": ["As the Fermi level rises through the gap, the defect's charge goes from +1 to −1. (+1/−1) lies 3.12 eV above the valence-band top and 3.04 eV below the conduction-band bottom. It takes more than one electron at once (negative U), and there the charge 0 lies 1.33 eV higher.", "Counting from the valence-band top, the study from r²SCAN+rVV10's energies, in HSE06's gap of 4.8 eV, has (+1/−1) at 2.18 eV. That puts (+1/−1) 2.65 eV below HSE06's conduction-band bottom.", "At a charge of +1, it has 1 H at 1.10 Å, where O had 2 H at 0.97 Å (of which 1 H is now 1.42 Å away). At a charge of −1, it has 1 H at 1.41 Å, where O had 2 H at 0.97 Å (of which 2 H are now 2.68 to 2.92 Å away), and lies 0.7 Å off the site, and 2 H atoms have moved 1.8 to 2.0 Å away from the defect's site.", "At a charge of +1, DD-RSH-CAM leaves a force of 1.3 eV/Å, net of any in the perfect cell, on an atom, so that state might gain up to some tenths of an eV by relaxing.", "At a charge of +1 at least one starting structure didn't settle, or rearranged the whole cell, and is left out."]}, "run_times": {"this_property": ["Our DFT code, r²SCAN DFPT permittivity and Born charges with their ground state (48 atoms, 18 k-points, further k-points of its own for the field's response): 50 s on 16 vCPUs (AMD EPYC).", "Our DFT code, RPA@r²SCAN dielectric matrix at one q-point with its ground state (48 atoms, 1 k-point, 2,948 empty bands, 100 eV screening cutoff): 2.5 min on 16 vCPUs (AMD EPYC).", "Our DFT code, DD-RSH-CAM single point (48 atoms, 12 k-points): 2.0 min on 32 vCPUs (AMD EPYC).", "Our DFT code, DD-RSH-CAM's screened stand-in single point with band energies (48 atoms, 12 k-points, bands at 3 k-points): 4.0 min on 32 vCPUs (AMD EPYC).", "Our DFT code, r²SCAN single point, 2 runs (48 atoms): 11 s (18 k-points) and 36 s (75 k-points) on 16 vCPUs.", "Our DFT code, r²SCAN single point with band energies, 3 runs (48 atoms, 18 k-points): from 26 s (bands at 45 k-points) to 37 s (bands at 75 k-points) on 16 vCPUs (AMD EPYC), summing to 93 s.", "Our DFT code, HSE06 single point with band energies (48 atoms, 12 k-points, bands at 4 k-points): 3.1 min on 32 vCPUs (AMD EPYC).", "Our DFT code, r²SCAN single point with band energies (48 atoms, 36 k-points, bands at 4 k-points): 13 s on 16 vCPUs (AMD EPYC).", "Our DFT code, r²SCAN DFPT Γ-point phonons, permittivity and Born charges with their ground state (48 atoms, 18 k-points, further k-points of its own for the field's response): 2.3 min on 16 vCPUs (AMD EPYC).", "pydefect, finite-size charge corrections, 24 runs: 2 to 3 s each on 4 vCPUs, summing to 55 s.", "Its runs, timed or not, include those on the perfect crystal, and the semilocal search for the defect's structures."]}}